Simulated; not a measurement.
{"formula": "Na2S", "space_group": "Fm-3m", "property": "Seebeck coefficient against doping and temperature", "of": {"carriers": "holes"}, "method": {"name": "Boltzmann equation at a constant relaxation time, on r²SCAN's bands with spin–orbit coupling", "program": "The DFT code and BoltzTraP2 26.3.1", "known_error": "In our only tests with gaps over 1 eV in r²SCAN, on three oxides and TiCoSb, whose gaps reach 2.2 eV, it fell short of all 14 measured coefficients, typically by a third."}, "notes": ["BoltzTraP2 interpolated the bands from 87 k-points that symmetry leaves distinct, and misses further points near the edges by about 1 meV.", "Each mass is that of one parabolic band with as many holes and the same conductivity or Seebeck coefficient.", "While one sign of carrier conducts, the coefficient depends on how the relaxation time changes with energy, and not on its length. The second set of values has scattering in proportion to the density of states, which in doped crystals missed measurements by more, nearly always falling short, and sometimes had the wrong sign.", "Doping only moves the Fermi level in the static crystal's bands, which is crude at 10²¹ per cm³. Phonon drag and polarons are left out, and whether the crystal can be so doped or so heated isn't calculated.", "The remaining notes are on the crystal's structure and ground state.", "The gap in r²SCAN is typically 20 to 30% too narrow, by our tests."], "caution": "Some of these results are doubtful; see the notes after them.", "values": {"net_doping_per_cm3": [1e+18, 1e+19, 1e+20, 1e+21], "seebeck_coefficient_microvolt_per_K": {"300 K": [784, 586, 390, 205], "600 K": [876, 678, 480, 284], "900 K": [914, 716, 518, 320]}, "seebeck_coefficient_with_scattering_by_density_of_states_microvolt_per_K": {"300 K": [707, 509, 315, 146], "600 K": [822, 624, 427, 238], "900 K": [884, 686, 488, 294]}, "conductivity_over_relaxation_time_1e18_per_ohm_m_s": {"300 K": [0.0079, 0.079, 0.79, 8.0], "600 K": [0.0078, 0.078, 0.78, 7.8], "900 K": [0.0074, 0.074, 0.74, 7.3]}, "fermi_level_below_the_valence_band_top_eV": {"300 K": [-0.16, -0.1, -0.04, 0.03], "600 K": [-0.39, -0.27, -0.15, -0.02], "900 K": [-0.64, -0.46, -0.28, -0.09]}, "conductivity_mass_in_electron_masses": {"300 K": [3.5, 3.5, 3.5, 3.5], "600 K": [3.6, 3.6, 3.6, 3.6], "900 K": [3.8, 3.8, 3.8, 3.8]}, "seebeck_mass_in_electron_masses": {"300 K": [9.5, 9.5, 9.6, 10], "600 K": [9.7, 9.7, 9.7, 9.7], "900 K": [8.7, 8.7, 8.7, 8.6]}, "highest_power_factor_over_relaxation_time_1e10_W_per_m_K2_s": {"300 K": 33, "600 K": 63, "900 K": 75}, "doping_at_that_power_factor_per_cm3": {"300 K": 1e+21, "600 K": 1e+21, "900 K": 1e+21}, "seebeck_coefficient_at_that_power_factor_microvolt_per_K": {"300 K": 205, "600 K": 284, "900 K": 320}, "gap_of_these_bands_eV": 3.07}, "structure": {"cell": {"a": 6.509}, "sites": [["Na", "8c", 0.25, 0.25, 0.25], ["S", "4a", 0, 0, 0]], "relaxed_in": "r²SCAN", "starting_structure": "a measured one from the Crystallography Open Database"}, "ground_state": {"method": "r²SCAN", "program": "dft", "energy_above_hull_meV_per_atom": 0, "magnetic_order": "none"}, "notes_on_the_results": {"notes": ["The bands have a gap of 3.07 eV, against a gap of 3.09 eV without spin–orbit coupling.", "Within 0.3 eV of their top, the valence bands have maxima at Γ (one valley, shared by 2 bands) and at Γ (one valley, 0.07 eV lower).", "The highest power factor is sought among the dopings of 10¹⁷ to 10²¹ per cm³ that give the coefficient the carriers' own sign, and leave the Fermi level within 0.5 eV of the gap. At 300, 600 and 900 K it is still rising at one of those limits.", "The remaining notes are on the crystal's structure and ground state.", "Learned potentials relaxed some other structures of this formula and put them higher, and DFT didn't calculate them, so one may still be lower."]}, "run_times": {"this_property": ["r²SCAN+SOC single point with band energies, 3 runs (3 atoms, 5×5×5 k-mesh): from 4 s (bands at 10 k-points) to 9 s (bands at 72 k-points) on 4 vCPUs, summing to 18 s.", "BoltzTraP2, band interpolation and Boltzmann transport (3 atoms, 4 bands, 87 irreducible k-points): 5 s on 4 vCPUs (AMD EPYC).", "BoltzTraP2, band interpolation and search for valleys (3 atoms, 4 bands, 87 irreducible k-points): 6 s on 4 vCPUs (Intel Xeon).", "Together these used 1.9 vCPU-minutes."]}}